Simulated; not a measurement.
{"formula": "KCoMnCl5", "space_group": "C2/c", "property": "electric field gradients and quadrupole couplings", "method": {"name": "r²SCAN+U+rVV10 (U = 2.3 eV on Co and 1.7 eV on Mn)", "program": "dft", "known_error": "In our tests on 74 crystals, none a known magnet or with a U, 83 quadrupole couplings lay typically 10% from the measured ones, but small ones can be far off, and in four salts with nearly degenerate d orbitals Fe's Mössbauer splittings were mostly 1.6 to 3 times too large."}, "notes": ["The gradients are for atoms at rest. Vzz is the tensor's principal value of largest size. A coupling is the size of eQVzz/h, for the isotope's tabulated quadrupole moment Q (Stone, IAEA, INDC(NDS)-0833, 2021). A site's number counts its element's sites in the structure's order.", "The gradients are those of the magnetic state, whose order, uneven filling of the orbitals or slight distortion can give a site a gradient or an asymmetry that the structure's symmetry forbids. Where it makes a site's atoms differ, the largest is given. An NQR line leaves out the hyperfine field of that order, which would split it.", "The remaining notes are on the crystal's structure and ground state.", "A non-collinear magnetic order, of which none was calculated, may be lower.", "In our tests on five chlorides and bromides, the gap in r²SCAN with a U was up to 1.5 eV too narrow.", "r²SCAN+U+rVV10 can choose the wrong magnetic order, or give one to a crystal that really has none."], "caution": "Some of these results are doubtful; see the notes after them.", "values": {"sites": {"K": {"Vzz_1e21_V_per_m2": 1.96, "asymmetry": 0.21, "isotope": "39K", "quadrupole_coupling_size_MHz": 2.85, "highest_NQR_line_MHz": 1.44}, "Co": {"Vzz_1e21_V_per_m2": -1.93, "asymmetry": 0.84, "isotope": "59Co", "quadrupole_coupling_size_MHz": 19.6, "highest_NQR_line_MHz": 3.87}, "Mn": {"Vzz_1e21_V_per_m2": -4.29, "asymmetry": 0.42, "isotope": "55Mn", "quadrupole_coupling_size_MHz": 34.2, "highest_NQR_line_MHz": 9.95}, "Cl1": {"Vzz_1e21_V_per_m2": 9.35, "asymmetry": 0.46, "Vzz_axis": "along c", "isotope": "35Cl", "quadrupole_coupling_size_MHz": 18.5, "highest_NQR_line_MHz": 9.56}, "Cl2": {"Vzz_1e21_V_per_m2": 9.1, "asymmetry": 0.49, "Vzz_axis": "at 18° to its shortest bond (to Co)", "isotope": "35Cl", "quadrupole_coupling_size_MHz": 18.0, "highest_NQR_line_MHz": 9.34}, "Cl3": {"Vzz_1e21_V_per_m2": 9.7, "asymmetry": 0.31, "Vzz_axis": "at 14° to its shortest bond (to Co)", "isotope": "35Cl", "quadrupole_coupling_size_MHz": 19.2, "highest_NQR_line_MHz": 9.74}}}, "structure": {"cell": {"a": 8.495, "b": 11.391, "c": 9.063, "beta": 111.8}, "sites": [["K", "4e", 0, 0.3467, 0.25], ["Co", "4e", 0, 0.6847, 0.25], ["Mn", "4a", 0, 0, 0], ["Cl", "4e", 0, 0.0772, 0.25], ["Cl", "8f", 0.1188, 0.2037, 0.6113], ["Cl", "8f", 0.1868, 0.4297, 0.9448]], "relaxed_in": "r²SCAN+U+rVV10 (U = 2.3 eV on Co and 1.7 eV on Mn)", "starting_structure": "a calculated one from the Alexandria database"}, "ground_state": {"method": "r²SCAN+U+rVV10", "program": "dft", "energy_above_hull_meV_per_atom": 35, "magnetic_order": "antiferromagnetic"}, "notes_on_the_results": {"notes": ["By Löwdin's projections, Cl1's p orbital along the axis of Vzz holds 1.80 electrons, and the two across it 1.94 each on average; Cl2's p orbital along the axis of Vzz holds 1.80 electrons, and the two across it 1.93 each on average; Cl3's p orbital along the axis of Vzz holds 1.79 electrons, and the two across it 1.94 each on average. These counts move charge from anions to cations, so they compare only between sites with like neighbours, and to about 0.03 electron. In our tests an imbalance of under 0.2 electron followed the gradient poorly.", "Where the asymmetry is near 1, Vzz's sign and axis say little.", "The remaining notes are on the crystal's structure and ground state.", "In rougher runs, whose k-points may differ, another magnetic order lies only 0.8 meV per Co or Mn atom above the one that is given, and has a gap in r²SCAN+U+rVV10 that is about 0.4 eV narrower.", "The electrons with a U may settle in several states, and this is the lowest that a search found in this cell."]}, "run_times": {"this_property": ["r²SCAN+U+rVV10 single point with electric field gradients (32 atoms, 64 k-points, spin-polarised): 3.7 min on 16 vCPUs (Intel Xeon).", "r²SCAN+U+rVV10 single point (32 atoms, 64 k-points, spin-polarised): 4.7 min on 16 vCPUs (Intel Xeon).", "Together these used 2.3 vCPU-hours."]}}